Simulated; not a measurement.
{"formula": "La4O4ICl3", "space_group": "P4mm", "property": "electric field gradients and quadrupole couplings", "method": {"name": "r²SCAN+rVV10", "program": "dft", "known_error": "In our tests on 74 crystals, 83 quadrupole couplings of various elements lay typically 10% from the measured ones, and within 25% four times in five, though small ones can be far off."}, "notes": ["The gradients are for atoms at rest. Vzz is the tensor's principal value of largest size. A coupling is the size of eQVzz/h, for the isotope's tabulated quadrupole moment Q (Stone, IAEA, INDC(NDS)-0833, 2021). A site's number counts its element's sites in the structure's order.", "Spin–orbit coupling is left out, which can move the gradients at and beside I. In our tests it moved some heavy elements' by next to nothing, and Bi's in Bi₂Se₃ by over half.", "The remaining notes are on the crystal's structure and ground state.", "The gap in r²SCAN+rVV10 is typically 20 to 30% too narrow, by our tests.", "With spin–orbit coupling a gap in r²SCAN+rVV10 is usually too narrow, so it needn't be nearer the real one than the gap without."], "caution": "The crystal's structure or ground state is in some doubt; see the notes after the results.", "structure": {"cell": {"a": 4.109, "c": 14.913}, "sites": [["La", "1a", 0, 0, 0], ["La", "1a", 0, 0, 0.4616], ["La", "1b", 0.5, 0.5, 0.162], ["La", "1b", 0.5, 0.5, 0.6236], ["O", "2c", 0.5, 0, 0.0826], ["O", "2c", 0.5, 0, 0.5443], ["I", "1a", 0, 0, 0.7499], ["Cl", "1a", 0, 0, 0.2542], ["Cl", "1b", 0.5, 0.5, 0.3753], ["Cl", "1b", 0.5, 0.5, 0.9127]], "relaxed_in": "r²SCAN+rVV10", "starting_structure": "a calculated one, made by putting other elements into a structure from the Materials Project or the Crystallography Open Database and relaxing it with the learned potential PET-OMat"}, "values": {"sites": {"La1": {"Vzz_1e21_V_per_m2": 10.2, "asymmetry": 0.0, "isotope": "139La", "quadrupole_coupling_size_MHz": 50.6, "highest_NQR_line_MHz": 10.8}, "La2": {"Vzz_1e21_V_per_m2": 3.72, "asymmetry": 0.0, "isotope": "139La", "quadrupole_coupling_size_MHz": 18.5, "highest_NQR_line_MHz": 3.97}, "La3": {"Vzz_1e21_V_per_m2": 6.95, "asymmetry": 0.0, "isotope": "139La", "quadrupole_coupling_size_MHz": 34.6, "highest_NQR_line_MHz": 7.41}, "La4": {"Vzz_1e21_V_per_m2": 10.5, "asymmetry": 0.0, "isotope": "139La", "quadrupole_coupling_size_MHz": 52.2, "highest_NQR_line_MHz": 11.2}, "O1": {"Vzz_1e21_V_per_m2": -0.33, "asymmetry": 0.18, "isotope": "17O", "quadrupole_coupling_size_MHz": 0.202, "highest_NQR_line_MHz": 0.06}, "O2": {"Vzz_1e21_V_per_m2": -0.57, "asymmetry": 0.53, "isotope": "17O", "quadrupole_coupling_size_MHz": 0.354, "highest_NQR_line_MHz": 0.101}, "I": {"Vzz_1e21_V_per_m2": 3.06, "asymmetry": 0.0, "isotope": "127I", "quadrupole_coupling_size_MHz": 51.0, "highest_NQR_line_MHz": 15.3}, "Cl1": {"Vzz_1e21_V_per_m2": -0.23, "asymmetry": 0.0, "Vzz_axis": "along c (towards a neighbouring La)", "isotope": "35Cl", "quadrupole_coupling_size_MHz": 0.456, "highest_NQR_line_MHz": 0.228}, "Cl2": {"Vzz_1e21_V_per_m2": -1.21, "asymmetry": 0.0, "Vzz_axis": "along c (towards a neighbouring La)", "isotope": "35Cl", "quadrupole_coupling_size_MHz": 2.38, "highest_NQR_line_MHz": 1.19}, "Cl3": {"Vzz_1e21_V_per_m2": -4.21, "asymmetry": 0.0, "Vzz_axis": "along c", "isotope": "35Cl", "quadrupole_coupling_size_MHz": 8.32, "highest_NQR_line_MHz": 4.16}}}, "ground_state": {"method": "r²SCAN+rVV10", "program": "dft", "energy_above_hull_meV_per_atom": 12, "magnetic_order": "none"}, "notes_on_the_results": {"notes": ["By Löwdin's projections, Cl1's p orbital along the axis of Vzz holds 1.82 electrons, and the two across it 1.83 each on average; Cl2's p orbital along the axis of Vzz holds 1.83 electrons, and the two across it 1.82 each on average; Cl3's p orbital along the axis of Vzz holds 1.88 electrons, and the two across it 1.82 each on average. These counts move charge from anions to cations, so they compare only between sites with like neighbours, and to about 0.03 electron. In our tests an imbalance of under 0.2 electron followed the gradient poorly.", "The remaining notes are on the crystal's structure and ground state.", "The crystal's strongest bonds, judged by their lengths, formed layers before its relaxation, and now form a three-dimensional network."]}, "run_times": {"this_property": ["r²SCAN+rVV10 single point with electric field gradients (12 atoms, 243 k-points): 48 s on 4 vCPUs (Intel Xeon).", "r²SCAN+rVV10 single point (12 atoms, 243 k-points): 51 s on 4 vCPUs (Intel Xeon).", "Together these used 6.6 vCPU-minutes."]}}